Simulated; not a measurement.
{"formula": "Ba2Mg3GaSn4", "space_group": "P-4m2", "property": "Mössbauer parameters", "of": {"nucleus": "119Sn"}, "method": {"name": "r²SCAN", "program": "dft", "known_error": "In our tests its isomer shifts missed 27 measured ones by 0.12 mm/s on average, and its splittings were typically a quarter off, and too large for tin(II)."}, "notes": ["The parameters are for atoms at rest. Velocities are for the γ ray of 23.87 keV. The splitting has the sign of eQVzz, for the excited level's tabulated quadrupole moment Q of −132 mb (Stone, IAEA, INDC(NDS)-0833, 2021). A site's number counts its element's sites in the structure's order.", "The isomer shift is against CaSnO₃ or SnO₂, from the density at the nucleus by a straight line that is fitted to the measured shifts of 27 sites. How well it ranks similar crystals hasn't been tested.", "Spin–orbit coupling is left out, which can move the gradients at and beside Sn. In our tests it moved some heavy elements' by next to nothing, and Bi's in Bi₂Se₃ by over half."], "structure": {"cell": {"a": 4.944, "c": 11.789}, "sites": [["Ba", "2g", 0, 0.5, 0.2473], ["Mg", "1a", 0, 0, 0], ["Mg", "2g", 0, 0.5, 0.6321], ["Ga", "1b", 0.5, 0.5, 0], ["Sn", "1c", 0.5, 0.5, 0.5], ["Sn", "1d", 0, 0, 0.5], ["Sn", "2g", 0, 0.5, 0.8718]], "relaxed_in": "r²SCAN", "starting_structure": "a calculated one from the Alexandria database"}, "values": {"sites": {"Sn1": {"isomer_shift_mm_per_s": 2.24, "quadrupole_splitting_mm_per_s": 1.87, "Vzz_1e21_V_per_m2": -22.6, "asymmetry": 0, "Vzz_axis": "along c"}, "Sn2": {"isomer_shift_mm_per_s": 2.24, "quadrupole_splitting_mm_per_s": 1.95, "Vzz_1e21_V_per_m2": -23.5, "asymmetry": 0, "Vzz_axis": "along c"}, "Sn3": {"isomer_shift_mm_per_s": 1.87, "quadrupole_splitting_mm_per_s": -1.48, "Vzz_1e21_V_per_m2": 16.6, "asymmetry": 0.67, "Vzz_axis": "at right angles to c"}}, "mean_isomer_shift_mm_per_s": 2.06}, "ground_state": {"method": "r²SCAN", "program": "dft", "energy_above_hull_meV_per_atom": 41, "magnetic_order": "none"}, "notes_on_the_results": {"notes": ["By Löwdin's projections, Sn1's valence shell holds 1.63 s and 3.30 p electrons, of which the p orbital along the axis of Vzz holds 1.33 electrons, and the two across it 0.98 each on average; Sn2's valence shell holds 1.64 s and 3.30 p electrons, of which the p orbital along the axis of Vzz holds 1.34 electrons, and the two across it 0.98 each on average; Sn3's valence shell holds 1.44 s and 3.46 p electrons, of which the p orbital along the axis of Vzz holds 0.91 electrons, and the two across it 1.28 each on average. These counts move charge from anions to cations, so they compare only between sites with like neighbours, and to about 0.03 electron. In our tests such counts followed large changes of a gradient, but not always those of about 10%. In a few test crystals an s electron was worth about +3.6 mm/s of shift, and a p electron −0.4."]}, "run_times": {"this_property": ["r²SCAN single point with electric field gradients, 2 runs (10 atoms): 16 s (648 k-points) and 21 s (1,440 k-points) on 16 vCPUs (AMD EPYC).", "r²SCAN single point (10 atoms, 294 k-points): 36 s on 4 vCPUs (AMD EPYC).", "Together these used 12 vCPU-minutes."]}}